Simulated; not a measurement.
{"formula": "Cu2MgI4", "space_group": "P-42m", "property": "refractive index and optical absorption", "method": {"name": "r²SCAN+rVV10 by independent particles, moved to HSE06's gap, without excitons, local fields, phonons or spin–orbit coupling", "program": "dft", "known_error": "In our tests on 54 crystals with direct gaps over 1.2 eV, it missed the refractive index measured below the gap by 3% on average, while Abbe numbers were about a quarter too high, and absorption near the edge was often only half the measured."}, "notes": ["The onsets share the error of HSE06's gap. In our tests on 80 compounds of Cu or Ag, HSE06 missed the measured gap by 0.35 eV on average, and was usually too narrow.", "The remaining notes are on the crystal's structure and ground state.", "r²SCAN binds monovalent Cu in halides too weakly against divalent Cu and the metal, by 0.3 to 0.5 eV for each Cu atom in our tests against measurement. So it makes the real CuCl, CuBr and CuI unstable, and halides with less Cu too stable.", "r²SCAN+rVV10 puts Cu's and Ag's filled d levels too high, so such a compound's gap is typically 1 to 2 eV too narrow, and can close.", "With spin–orbit coupling a gap in r²SCAN+rVV10 is usually too narrow, so it needn't be nearer the real one than the gap without."], "caution": "Some of these results are doubtful; see the notes after them.", "values": {"refractive_index_at_long_wavelengths": 2.1, "electronic_permittivity": 4.42, "refractive_index_at_589_nm": 2.18, "refractive_index_at_589_nm_by_polarisation": {"across c": 2.19, "along c": 2.16}, "birefringence_at_long_wavelengths": 0.024, "birefringence_at_589_nm": 0.029, "abbe_number": 19, "onset_of_direct_absorption_at_1_per_μm_eV": 3.42, "onset_above_band_gap_eV": 0.05, "onset_of_direct_absorption_at_10_per_μm_eV": 4.33, "direct_absorption_at_589_nm_per_μm": 0, "efficiency_of_an_ideal_solar_cell_0.5_μm_thick_by_direct_absorption_percent": 1.6}, "structure": {"cell": {"a": 6.065, "c": 6.031}, "sites": [["Cu", "2e", 0.5, 0, 0], ["Mg", "1b", 0.5, 0.5, 0.5], ["I", "4n", 0.2364, 0.2364, 0.2457]], "relaxed_in": "r²SCAN+rVV10", "starting_structure": "a calculated one from the Alexandria database"}, "ground_state": {"method": "r²SCAN+rVV10", "program": "dft", "energy_above_hull_meV_per_atom": 56, "magnetic_order": "none"}, "notes_on_the_results": {"notes": ["Every transition is moved up by 0.95 eV, which makes the least direct gap 3.37 eV, as in HSE06. That is also its band gap.", "The transition across r²SCAN+rVV10's least direct gap, at Γ, is allowed: its Kane energy 2|p|²/m is 2.92 eV, as a mean over polarisations (4.4 across c and 0.00 along c). That is summed over the 2 transitions within about 0.03 eV of the lowest. Another strong transition lies only 0.08 eV higher, and isn't counted.", "The polarisations' onsets lie close together: their spread, from where one reaches 1 per μm to where all do, is 0.08 eV.", "Up to 10 eV, the mean ε₂, smoothed by 0.1 eV, has peaks of 4.3 at 5.5 eV and 10 at 7.8 eV.", "Spin–orbit coupling, which is left out, narrows the least direct gap by 0.23 eV, and may move the onsets by as much."]}, "run_times": {"this_property": ["HSE06 single point with band energies (7 atoms, 54 k-points, bands at 3 k-points): 17 s on 16 vCPUs (Intel Xeon).", "r²SCAN+rVV10 single point with independent-particle optics (7 atoms, 5×5×5 k-mesh, 97 bands, k·p interpolation between the k-points): 97 s on 4 vCPUs (Intel Xeon).", "r²SCAN+rVV10 single point with independent-particle optics (7 atoms, 5×5×5 k-mesh, 1 k-point for the optics, 15 empty bands): 57 s on 4 vCPUs (Intel Xeon).", "Together these used 15 vCPU-minutes."]}}